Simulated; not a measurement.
{"formula": "InSn2Br5", "space_group": "I4/mcm", "property": "vacancy", "of": {"defect": "Sn vacancy", "charge": 0}, "method": {"name": "r²SCAN+rVV10 supercell, relaxed in a fixed cell", "program": "dft", "known_error": "In 25 pure metals the vacancy's energy was 0.3 eV from the measured one on average and up to 1.1 eV off, and five vacancies other than O's in compounds with a gap were 0.2 to 1.1 eV too low; no alloy or metallic compound was checked, and of magnetic compounds only two oxides, whose O vacancies were 0.3 and 0.9 eV too high."}, "notes": ["Only the neutral defect was calculated, though in a crystal with a gap a charged one may cost less.", "The values leave out spin–orbit coupling.", "The remaining notes are on the crystal's structure and ground state.", "The gap of a halide in r²SCAN+rVV10 is typically 25 to 35% too narrow, by our tests."], "structure": {"cell": {"a": 8.277, "c": 14.22}, "sites": [["In", "4a", 0, 0, 0.25], ["Sn", "8h", 0.1742, 0.6742, 0], ["Br", "4c", 0, 0, 0], ["Br", "16l", 0.1605, 0.6605, 0.3602]], "relaxed_in": "r²SCAN+rVV10", "starting_structure": "a calculated one from the Materials Project"}, "values": {"formation_energy_with_its_atom_put_in_its_element_eV": null, "element_as": null, "change_of_net_moment_muB": null}, "ground_state": {"method": "r²SCAN+rVV10", "program": "dft", "energy_above_hull_meV_per_atom": 0, "magnetic_order": "none"}, "notes_on_the_results": {"notes": ["Its energy isn't settled. Of the 46 atoms over 5.1 Å away, it moves 2 by more than the 0.5 Å that is allowed. The largest such move is Br's 2.35 Å, so the supercell may be too small for it, or the crystal unstable. In a supercell of 64 atoms that repeats every 11.7 Å, the calculation gave 1.29 eV for the vacancy, against grey Sn (space group Fd-3m). The vacancy is set against the supercell relaxed without it, which lies 0.04 eV above the undistorted crystal. A lone vacancy's energy in this crystal may be very different, so nothing here counts as a value. A learned potential (PET-OMat) gave DFT its first guess. Four further starting structures for DFT had a new bond between two of the vacancy's anions. One of those gave the lowest form, though those anions moved apart again."]}, "run_times": {"this_property": ["The learned potential PET-OMat, relaxations of a supercell with a vacancy (63 atoms, 1 defect position): 61 s on 16 vCPUs (AMD EPYC).", "r²SCAN+rVV10 relaxation in a fixed cell, 11 runs (4 k-points): from 30 s (63 atoms, spin-polarised, 2 steps) to 2.1 min (63 atoms, 16 steps) on 16 vCPUs (AMD EPYC), summing to 12 min.", "r²SCAN+rVV10 single point, 20 runs: from 25 s (64 atoms, 8 k-points) to 48 s (63 atoms, 4 k-points, spin-polarised) on 16 vCPUs (AMD EPYC), summing to 12 min.", "r²SCAN+rVV10 single point (16 atoms, 32 k-points): 10 s on 4 vCPUs (AMD EPYC).", "Together these used 6.5 vCPU-hours.", "Its runs, timed or not, include those on the perfect crystal, but not any shared ones behind its element's energy."]}}